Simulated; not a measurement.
{"series": "The intrinsic stacking fault on (1 1 1) in diamond-cubic Si, by biaxial strain", "what_changes": "the biaxial strain", "about": "These values are gathered from the members' own records, and the series may have further members that aren't given here. A pair of members is compared in the methods that have both. The methods disagree on it if two put it in opposite orders, each by more than any stated margin, and it's otherwise too close to tell if one is within that margin. Signs are counted likewise. A percentage is null where the mean size is within the margin. Agreement between methods doesn't show that they're right.", "quantities": [{"quantity": "the fault's energy, in mJ/m²", "methods_and_checks": [{"for": ["−2% of biaxial strain", "+2% of biaxial strain"], "about": "r²SCAN relaxed a member in the DFT code, with plane waves and PAW, and any other functional is a single point on that structure, scaled to its own volume but for HSE06 and TASK. The strain lies in the fault's plane, and the crystal is free along the normal. Against measured intrinsic, I2 and single Shockley faults in 20 semiconductors, the median error was 10% (6 mJ/m²) in r²SCAN, 11% in HSE06, 18% in PBEsol and 29% in LDA. r²SCAN missed by a factor of 1.7 to 4.6 in ZnO, where it was low, and in GaN, InN, BeO, ZnS and ZnSe, where it was high. Other stackings' energies weren't checked. The effect of strain or of carriers hasn't been checked against measurements."}, {"for": ["none"], "about": "r²SCAN relaxed a member in the DFT code, with plane waves and PAW, and any other functional is a single point on that structure, scaled to its own volume but for HSE06 and TASK. Against measured intrinsic, I2 and single Shockley faults in 20 semiconductors, the median error was 10% (6 mJ/m²) in r²SCAN, 11% in HSE06, 18% in PBEsol and 29% in LDA. r²SCAN missed by a factor of 1.7 to 4.6 in ZnO, where it was low, and in GaN, InN, BeO, ZnS and ZnSe, where it was high. Other stackings' energies weren't checked."}], "members": [{"member": "−2% of biaxial strain", "r2SCAN": 29.0, "HSE06": 29.3, "PBEsol": 10.2, "LDA": 10.6}, {"member": "none", "r2SCAN": 54.6, "HSE06": 52.7, "PBEsol": 34.5, "LDA": 36.2}, {"member": "+2% of biaxial strain", "r2SCAN": 81.2, "HSE06": 77.0, "PBEsol": 60.2, "LDA": 63.2}], "agreement": {"margin": 2.0, "all methods": {"on_each_member's_sign": {"agree": 3, "disagree": 0}, "on_each_pair's_order": {"agree": 3, "disagree": 0}}, "HSE06 against r2SCAN": {"on_each_member's_sign": {"agree": 3, "disagree": 0}, "on_each_pair's_order": {"agree": 3, "disagree": 0}, "mean_difference": -1.93, "mean_absolute_difference_as_percent_of_the_mean_size": 3.9, "mean_absolute_difference_in_changes_between_members_as_percent_of_their_mean_size": 8.6}, "PBEsol against r2SCAN": {"on_each_member's_sign": {"agree": 3, "disagree": 0}, "on_each_pair's_order": {"agree": 3, "disagree": 0}, "mean_difference": -20.0, "mean_absolute_difference_as_percent_of_the_mean_size": 36.3, "mean_absolute_difference_in_changes_between_members_as_percent_of_their_mean_size": 4.2}, "LDA against r2SCAN": {"on_each_member's_sign": {"agree": 3, "disagree": 0}, "on_each_pair's_order": {"agree": 3, "disagree": 0}, "mean_difference": -18.3, "mean_absolute_difference_as_percent_of_the_mean_size": 33.3, "mean_absolute_difference_in_changes_between_members_as_percent_of_their_mean_size": 0.8}}}, {"quantity": "the narrowing of the gap in the repeated cell, in eV", "methods_and_checks": [{"for": ["−2% of biaxial strain", "+2% of biaxial strain"], "about": "Repeating the fault confines an edge that it doesn't bind, which lessens a narrowing or makes it negative. A lone fault has no such part. r²SCAN relaxed a member in the DFT code, with plane waves and PAW, and any other functional is a single point on that structure, scaled to its own volume but for HSE06 and TASK. Against 12 measured falls of an exciton's energy at stacking faults, HSE06's narrowing had a median error of 23% (0.03 eV). It was within 15% for six of seven faults in 4H-SiC and 78% too large for the (4,1) fault, and 31 to 52% too small in GaN, ZnO and GaAs. Other boundaries' levels weren't checked. Cells half as long again moved five narrowings by 0.02 eV (14%) on average, and more than doubled 3C-SiC's, which is polar. The effect of strain or of carriers hasn't been checked against measurements."}, {"for": ["none"], "about": "Repeating the fault confines an edge that it doesn't bind, which lessens a narrowing or makes it negative. A lone fault has no such part. r²SCAN relaxed a member in the DFT code, with plane waves and PAW, and any other functional is a single point on that structure, scaled to its own volume but for HSE06 and TASK. Against 12 measured falls of an exciton's energy at stacking faults, HSE06's narrowing had a median error of 23% (0.03 eV). It was within 15% for six of seven faults in 4H-SiC and 78% too large for the (4,1) fault, and 31 to 52% too small in GaN, ZnO and GaAs. Other boundaries' levels weren't checked. Cells half as long again moved five narrowings by 0.02 eV (14%) on average, and more than doubled 3C-SiC's, which is polar."}], "members": [{"member": "−2% of biaxial strain", "HSE06": 0.022, "r2SCAN": 0.016, "TASK": 0.01}, {"member": "none", "HSE06": 0.04, "r2SCAN": 0.038, "TASK": 0.028}, {"member": "+2% of biaxial strain", "HSE06": -0.013, "r2SCAN": -0.011, "TASK": -0.026}], "agreement": {"margin": 0.01, "all methods": {"on_each_member's_sign": {"agree": 2, "disagree": 0, "too_close_to_tell": 1}, "on_each_pair's_order": {"agree": 3, "disagree": 0}}, "r2SCAN against HSE06": {"on_each_member's_sign": {"agree": 3, "disagree": 0}, "on_each_pair's_order": {"agree": 3, "disagree": 0}, "mean_difference": -0.002, "mean_absolute_difference_as_percent_of_the_mean_size": 13.3, "mean_absolute_difference_in_changes_between_members_as_percent_of_their_mean_size": 15.1}, "TASK against HSE06": {"on_each_member's_sign": {"agree": 2, "disagree": 0, "too_close_to_tell": 1}, "on_each_pair's_order": {"agree": 3, "disagree": 0}, "mean_difference": -0.0123, "mean_absolute_difference_as_percent_of_the_mean_size": 49.3, "mean_absolute_difference_in_changes_between_members_as_percent_of_their_mean_size": 1.9}}}]}